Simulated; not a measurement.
{"material": "amorphous Sn₅₄Zn₂₃Zr₁₄W₉ oxide", "nominal_atomic_percent": {"O": 65.03, "Sn": 18.88, "W": 3.15, "Zn": 8.04, "Zr": 4.9}, "how_its_cells_were_made": "The learned potential PET-MAD-S 1.6 cooled 6 melts of about 100 atoms (starting temperature 3400 to 3800 K) at 74 to 84 K/ps, with its pressure corrected to DFT's, to 45% of their starting temperature, and then to 300 K in a few ps. VASP, in r²SCAN+rVV10 without spin, then relaxed each glass's atoms and volume at 0 K. Springs kept the hot anions from pairing. So fast a quench leaves more disorder than a real glass has, and the composition may really crystallise or unmix.", "cell": "Number 5 of 6. One cell's values scatter about the glass's.", "atoms_in_the_cell": {"O": 64, "Sn": 18, "W": 4, "Zn": 8, "Zr": 4}, "structure": {"method": "A learned potential's quench, last relaxed in r²SCAN+rVV10 by our DFT code.", "cubic_cell_side_angstrom": 10.863, "positions_angstrom": {"O": [[1.0, 6.35, 4.14], [2.19, 10.79, 2.37], [1.28, 4.0, 6.35], [2.07, 6.77, 6.64], [8.81, 4.52, 10.46], [3.52, 2.5, 6.79], [7.33, 0.69, 5.26], [6.24, 9.02, 4.29], [3.89, 9.04, 3.29], [1.62, 8.54, 8.4], [8.09, 2.07, 7.88], [10.02, 1.29, 2.36], [10.6, 10.75, 10.12], [8.51, 2.84, 4.71], [5.08, 7.35, 1.7], [4.4, 2.09, 10.33], [8.49, 7.86, 5.9], [7.65, 6.7, 0.81], [8.6, 4.69, 2.41], [4.69, 0.72, 4.26], [4.15, 10.42, 8.79], [3.74, 9.77, 5.94], [9.2, 5.32, 4.96], [2.1, 7.57, 1.91], [1.53, 1.94, 0.91], [10.72, 9.31, 1.78], [5.68, 1.04, 7.09], [2.04, 1.48, 4.77], [9.34, 10.52, 7.85], [5.71, 3.4, 8.03], [3.05, 7.28, 10.45], [3.93, 6.55, 4.23], [4.84, 10.33, 0.94], [3.81, 4.96, 8.95], [1.15, 10.68, 6.98], [1.31, 9.32, 4.71], [2.9, 4.64, 1.04], [4.47, 7.23, 8.06], [10.28, 2.32, 9.32], [4.38, 5.15, 6.27], [6.33, 4.11, 2.14], [10.48, 1.82, 6.37], [9.73, 7.33, 3.04], [3.02, 4.02, 3.99], [9.18, 7.18, 8.35], [0.23, 3.64, 3.84], [7.05, 0.98, 2.3], [9.65, 4.71, 7.54], [6.78, 6.64, 3.83], [2.26, 10.26, 10.84], [2.16, 1.46, 8.7], [5.86, 3.09, 4.59], [0.55, 4.86, 1.62], [6.05, 4.76, 10.5], [6.81, 9.18, 10.1], [7.99, 0.85, 10.49], [9.34, 10.1, 4.46], [6.49, 9.29, 7.2], [3.82, 2.32, 2.16], [1.19, 5.48, 9.42], [7.93, 9.2, 1.99], [6.71, 6.25, 8.06], [10.53, 6.93, 0.08], [7.05, 4.61, 6.17]], "Sn": [[0.42, 0.25, 1.22], [2.46, 5.4, 5.27], [10.06, 5.71, 9.38], [2.89, 10.61, 4.23], [6.91, 2.47, 6.31], [1.45, 10.42, 9.01], [1.62, 1.89, 6.72], [6.86, 10.41, 0.82], [1.64, 6.17, 0.54], [10.23, 3.67, 5.73], [4.26, 1.59, 8.4], [2.58, 6.75, 8.58], [10.31, 5.36, 3.18], [5.65, 10.43, 5.68], [8.58, 1.0, 3.64], [3.38, 0.91, 0.83], [0.78, 8.22, 3.19], [8.35, 6.07, 6.81]], "W": [[7.45, 4.98, 0.74], [5.03, 7.65, 3.41], [5.24, 5.15, 7.81], [9.1, 1.11, 9.06]], "Zn": [[2.1, 8.78, 6.47], [10.28, 10.68, 6.07], [8.37, 8.87, 7.71], [5.6, 2.13, 2.82], [3.93, 2.54, 4.88], [9.29, 8.07, 1.01], [3.42, 8.74, 0.94], [4.28, 4.03, 10.8]], "Zr": [[7.19, 4.61, 3.97], [5.37, 8.9, 8.76], [8.2, 8.43, 3.98], [1.92, 3.39, 2.38]]}}, "density": {"method": "The volume that VASP's r²SCAN+rVV10 gave after the learned potential's quench.", "known_error": "It was 4% from the measured density (root mean square) in 45 oxide glasses and dense films.", "g_per_cm3": 6.2}, "thermal_conductivity": {"method": "Calculated by the harmonic theory of Allen and Feldman, in r²SCAN+rVV10 without spin, by our plane-wave PAW DFT code. That relaxed the cell's atoms again at its volume, to 0.003 eV/Å, and found its force constants by perturbation theory, at 500 eV and Γ. They were interpolated to 4×4×4 wavevectors, with the long-ranged forces of the Born charges. A mode's diffusivity sums its couplings to the others by the heat flux, and we gave that sum's delta function a Gaussian's standard deviation of 1.1 meV, which is four spacings of the lower half of the modes. The modes have Bose–Einstein statistics, and the structure is frozen at every temperature. Anharmonicity, the long free paths of sound waves, any electrons' heat and a film's interfaces are left out.", "known_error": "It usually reads low, and it failed its check on films. For about 55 bulk oxide glasses at room temperature, it gave a median 0.8 of the measured value, and 0.65 to 1.1 for eight in ten. About a quarter of those were measured as diffusivities, which we multiplied by our own heat capacities. For 19 oxide and nitride films the median was 0.8 too, but that range was 0.5 to 1.6, and it predicted the changes between one laboratory's films no better than assuming none. In–Zn and In–Ga–Zn oxides read 0.45 to 0.75, and no oxide of Hf or Zr could be checked. Other temperatures are nearly unchecked, and the cold values can be much lower still, as Si₃N₄'s was at 100 K.", "at_300_k_w_per_m_k": 0.715, "along_x_y_and_z_at_300_k_w_per_m_k": [0.713, 0.696, 0.736], "by_temperature_w_per_m_k": {"100 K": 0.383, "150 K": 0.514, "200 K": 0.605, "250 K": 0.669, "300 K": 0.715, "400 K": 0.772, "500 K": 0.804, "600 K": 0.823}}, "dielectric_response": {"method": "Perturbation theory in r²SCAN+rVV10 by our DFT code, on a shifted 2×2×2 mesh, with the ions' part from the harmonic modes at Γ. One soft mode can dominate that part in a cell.", "known_error": "These weren't themselves checked against measurements. In 356 oxide cells both constants were a median 2% above those of a method in VASP, whose static constant erred by about 25% against measured oxides. That one was 1.6 to 1.8 times too high for five of nine films with much La or Zr, and only 0.4 to 0.6 of the four highest measured constants, those of Nb₂O₅, SrTa₂O₆, LaLuO₃ and a bismuth borate.", "electronic_dielectric_constant": 4.07, "static_dielectric_constant": 14.2, "mean_born_charges_e": {"O": -2.08, "Sn": 4.14, "W": 5.15, "Zn": 2.32, "Zr": 4.87}}, "run_times": ["r²SCAN+rVV10 relaxation, perturbation theory with a field and Allen–Feldman sums in our DFT code (98 atoms): 592 s on 16 vCPUs (AMD EPYC)."]}